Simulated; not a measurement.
{"formula": "Ru2AlSb", "space_group": "Fm-3m", "property": "Mössbauer parameters", "of": {"nucleus": "99Ru"}, "method": {"name": "r²SCAN", "program": "dft", "known_error": "In our tests its isomer shifts missed 11 measured ones by 0.06 mm/s on average, of a range of 1.9."}, "notes": ["The parameters are for atoms at rest. Velocities are for the γ ray of 89.4 keV.", "The isomer shift is against Ru metal, from the density at the nucleus by a straight line that is fitted to the measured shifts of 11 sites. Four of those are complex ions, which we calculated in salts of our own choice.", "The values leave out spin–orbit coupling."], "structure": {"cell": {"a": 6.196}, "sites": [["Ru", "8c", 0.25, 0.25, 0.25], ["Al", "4a", 0, 0, 0], ["Sb", "4b", 0.5, 0.5, 0.5]], "relaxed_in": "r²SCAN", "starting_structure": "a calculated one from the Alexandria database"}, "values": {"sites": {"Ru": {"isomer_shift_mm_per_s": -0.65, "quadrupole_coupling_mm_per_s": 0}}}, "ground_state": {"method": "r²SCAN", "program": "dft", "energy_above_hull_meV_per_atom": 100, "magnetic_order": "none"}, "notes_on_the_results": {"notes": ["By Löwdin's projections, Ru's d orbitals hold 7.69 electrons. These counts move charge from anions to cations, so they compare only between sites with like neighbours, and to about 0.03 electron."]}, "run_times": {"this_property": ["r²SCAN single point with electric field gradients, 2 runs (4 atoms): 8 s (19×19×19 k-mesh) and 14 s (26×26×26 k-mesh) on 4 vCPUs (AMD EPYC).", "r²SCAN single point (4 atoms, 15×15×15 k-mesh): 7 s on 4 vCPUs (AMD EPYC).", "Together these used 1.9 vCPU-minutes."]}}